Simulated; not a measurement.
{"formula": "Sr2Pb3O8", "space_group": "C2/m", "property": "band gap", "method": {"name": "HSE06, without phonons or spin–orbit coupling, but for the values that name the coupling", "program": "dft", "known_error": "In our tests on 150 semiconductors to which it gave 1 to 4 eV, HSE06 missed the measured gap by 0.3 eV on average, and was up to about 1 eV too narrow in ionic ones."}, "notes": ["The change that spin–orbit coupling makes to the gap is from HSE06 made self-consistent with it.", "Coordinates of k are in the reciprocal axes of the conventional cell."], "values": {"band_gap_eV": 2.45, "gap_type": "indirect", "valence_top_at": "zone-boundary point k = (0, 0, 0.5)", "conduction_bottom_at": "Γ", "least_direct_gap_eV": 2.64, "least_direct_gap_at": "Γ", "band_gap_with_spin_orbit_eV": 2.45, "least_direct_gap_with_spin_orbit_eV": 2.65}, "structure": {"cell": {"a": 12.071, "b": 6.727, "c": 5.626, "beta": 110.95}, "sites": [["Sr", "4i", 0.2805, 0, 0.8421], ["Pb", "2a", 0, 0, 0], ["Pb", "4h", 0, 0.2614, 0.5], ["O", "4i", 0.1014, 0, 0.4149], ["O", "4i", 0.3902, 0, 0.5459], ["O", "8j", 0.1085, 0.2184, 0.8975]], "relaxed_in": "r²SCAN", "starting_structure": "a calculated one from the Alexandria database"}, "ground_state": {"method": "r²SCAN", "program": "dft", "energy_above_hull_meV_per_atom": 0, "band_gap_eV": 1.66, "band_gap_with_spin_orbit_eV": 1.68, "magnetic_order": "none"}, "run_times": {"this_property": ["HSE06 single point with band energies, 2 runs (13 atoms): 11 s (24 k-points, bands at 2 k-points) and 20 s (48 k-points, bands at 4 k-points) on 16 vCPUs.", "HSE06+SOC single point with band energies (13 atoms, 24 k-points, bands at 2 k-points): 44 s on 16 vCPUs (AMD EPYC 9R45).", "Together these used 20 vCPU-minutes."]}}